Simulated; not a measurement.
{"formula": "In2Se3", "space_group": "Imm2", "property": "point defect", "of": {"defect": "Dy on In's site"}, "method": {"name": "r²SCAN+rVV10 supercell at one k-point, searched from several starting structures in PBEsol, corrected for its size, and set against HSE06's band edges, with the 4f electrons of Dy held in the core, as many as Dy³⁺ has", "program": "VASP 6.6.1, with our DFT code for the band edges and the permittivity, and pydefect 0.10.1 for the correction", "known_error": "This sort of defect wasn't checked systematically, but donors' levels deeper than 0.1 eV were 0.4 eV from measured ones on average, and anion vacancies' 0.6 eV; any level at which the 4f shell of Dy gains or loses an electron is missing, and so is any charge that needs one, and localised holes were up to 0.8 eV too deep; formation energies were 0.5 eV off for Schottky and Frenkel pairs, nearly all in halides, and a like calculation of neutral oxygen vacancies was 0.8 eV off."}, "notes": ["Charges from +2 to −2 were calculated, in a supercell of 50 atoms whose images lie 12.3 Å apart. There, at one mean-value k-point, away from Γ, VASP relaxed 17 defect structures with PBEsol, and then, with r²SCAN+rVV10, the best at each charge that the defect held. A relaxation stops, often at its first step in the second functional, once it is predicted to gain under 4 meV more in the first or 8 meV in the second, and that gain is counted. One that runs out of steps may have up to 50 meV left. The size correction (after Kumagai and Oba) uses a static permittivity of 9.5 to 16.2 by axis.", "The 4f electrons of Dy are held in the core, so any band edge, level or trapping that they would bring is left out.", "An electron that might trap itself beside it wasn't sought. Only the nearest neighbours are listed, so longer bonds may be left out."], "caution": "Some of these results are doubtful; see the notes after them.", "structure": {"cell": {"a": 4.084, "b": 12.31, "c": 5.777}, "sites": [["In", "4d", 0, 0.1584, 0], ["Se", "2a", 0, 0, 0.2767], ["Se", "4d", 0, 0.3473, 0.2102]], "relaxed_in": "r²SCAN+rVV10", "starting_structure": "a guess, made by putting other elements into another crystal's structure, and relaxing or resizing it with learned potentials"}, "values": {"host_band_gap_eV": 1.13, "stable_charges": [1, 0], "transition_levels": [{"charges": "+1/0", "above_valence_band_eV": 0.12, "below_conduction_band_eV": 1.02, "kind": "hole localised at the defect"}], "formation_energy_with_fermi_level_at_valence_band_top_eV": {"+1": 1.37, "0": 1.49}, "formation_energy_with_fermi_level_in_mid_gap_eV": 1.49, "growth_for_these_energies": {"favours_the_defect": "most", "chemical_potentials_from_elements_at_0_K_eV": {"Dy": -4.66, "In": -0.8}, "in_equilibrium_with": ["solid Dy₃InSe₆ (structure by analogy)"]}, "unpaired_electrons_outside_4f_shells": {"+1": 1, "0": 0}}, "ground_state": {"method": "r²SCAN+rVV10", "program": "our DFT code", "energy_above_hull_meV_per_atom": 14, "magnetic_order": "none"}, "notes_on_the_results": {"notes": ["Aligned by the mean electrostatic potential, HSE06's valence-band top lies 0.32 eV below r²SCAN+rVV10's, and its conduction-band bottom 0.19 eV above r²SCAN+rVV10's, whose gap is 0.62 eV with the supercell's settings. Unless it is said below, a deep level stays put while those edges move, so its depth changes by that edge's shift.", "At the level (+1/0) the hole is localised on a pair of Se that were 3.87 Å apart. Its energy is taken from the orbital that it empties, in the distorted cell with that orbital filled, since r²SCAN would spread it out, and moves with the valence-band top from r²SCAN to HSE06.", "At a charge of 0, it has 4 Se at 2.65 to 2.94 Å, where In had 4 Se at 2.52 to 2.64 Å, and lies 0.7 Å off the site, and 2 Se atoms have moved 0.7 to 0.8 Å off their sites. At a charge of +1 the defect has the localised hole. It is shared by two Se, which close from 3.87 to 3.20 Å and hold 42% and 31% of its orbital.", "These further numbers aren't settled. The distortion that traps the hole costs 0.53 eV, so that its light would peak at 0.49 eV.", "The remaining notes are on the crystal's structure and ground state.", "The crystal lies 14 meV per atom above another structure of this formula, one built by analogy with a form of In₂S₃, in space group I4_1/amd.", "Another structure of this formula, a measured one (COD 2106380) in space group P6_1, lies 10 meV per atom below the crystal.", "At its size, the gap in r²SCAN+rVV10 is typically 20 to 40% too narrow, by our tests, and can be under half the real one."]}, "run_times": {"this_property": ["Our DFT code, r²SCAN single point, 2 runs (5 atoms): 4 s (64 k-points) and 12 s (243 k-points) on 4 vCPUs.", "Our DFT code, r²SCAN single point with band energies, 2 runs (5 atoms, 144 k-points): 8 s (bands at 8 k-points) and 21 s (bands at 163 k-points) on 4 vCPUs.", "Our DFT code, HSE06 single point with band energies (5 atoms, 135 k-points, bands at 1 k-point): 65 s on 16 vCPUs (Intel Xeon).", "Our DFT code, r²SCAN single point with band energies (5 atoms, 135 k-points, bands at 4 k-points): 9 s on 4 vCPUs (Intel Xeon).", "Our DFT code, r²SCAN DFPT Γ-point phonons, permittivity and Born charges with their ground state (5 atoms, 243 k-points, further k-points of its own for the field's response): 67 s on 16 vCPUs (Intel Xeon).", "pydefect, finite-size charge corrections, 16 runs: 2 to 6 s each on 4 vCPUs, summing to 46 s.", "Its runs, timed or not, include those on the perfect crystal, and any on an element, but not those behind its hull of competing phases."]}}